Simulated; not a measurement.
{"formula": "C13H10FNO4S", "space_group": "Pc", "property": "orbital make-up of the electronic states", "method": {"name": "r²SCAN+rVV10, with Löwdin's projections of the states", "program": "our DFT code", "known_error": "In our tests on 61 crystals, our DFT code and VASP agreed within 0.05 eV on a centre and 1 point on a share nine times in ten, but another choice of orbitals often changes a share by 10 to 60% of itself, and typically moves a centre by 0.1 eV, or by 0.3 for an early metal's d and 0.7 for a metal's p."}, "notes": ["Our DFT code projects the states on free atoms' orbitals, made orthogonal by Löwdin's method, and our own script averages over energy, so counts and shares are approximate.", "A shell's centre is the mean energy of the middle 80% of its filled states, over all its element's atoms, and its marks are the means around their 10% and 90% points. Its count includes its share of the bonds, so a formally empty shell has one too.", "Energies are from the valence-band top, and states are counted down to −12 eV. A shell may have gaps between its marks, so its centre is a mean and needn't be a level. Weight in a distant band can pull a mark far out, and the centre too.", "The shares of the highest filled and the lowest empty state are means over any states that are degenerate with them. Those within 0.3 eV can differ, since a flatter band nearby can outweigh that state.", "The rest of the states lies in shells that aren't named, such as most elements' outer s, or in no orbital, as between the atoms.", "The remaining notes are on the crystal's structure and ground state.", "In a crystal of molecules, the gap in r²SCAN+rVV10 was typically 35 to 45% narrower than by G₀W₀ in our tests."], "caution": "Some of these results are doubtful; see the notes after them.", "structure": {"cell": {"a": 12.962, "b": 5.214, "c": 8.741, "beta": 91.33}, "sites": [["C", "2a", 0, 0.0104, 0], ["C", "2a", 0.0029, 0.3703, 0.6614], ["C", "2a", 0.0992, 0.0447, 0.4542], ["C", "2a", 0.1024, 0.422, 0.6154], ["C", "2a", 0.1515, 0.2585, 0.5131], ["C", "2a", 0.2614, 0.3033, 0.4745], ["C", "2a", 0.4679, 0.2068, 0.558], ["C", "2a", 0.5124, 0.0414, 0.453], ["C", "2a", 0.5208, 0.4188, 0.6173], ["C", "2a", 0.6121, 0.0877, 0.406], ["C", "2a", 0.6209, 0.4651, 0.5717], ["C", "2a", 0.6637, 0.2986, 0.4669], ["C", "2a", 0.9543, 0.1512, 0.6049], ["H", "2a", 0.1378, 0.0811, 0.8748], ["H", "2a", 0.1433, 0.4111, 0.159], ["H", "2a", 0.2835, 0.5048, 0.4803], ["H", "2a", 0.2822, 0.2224, 0.3642], ["H", "2a", 0.4693, 0.1229, 0.9107], ["H", "2a", 0.4839, 0.4553, 0.1982], ["H", "2a", 0.6511, 0.0376, 0.8271], ["H", "2a", 0.6661, 0.3753, 0.1156], ["H", "2a", 0.9579, 0.1764, 0.9585], ["H", "2a", 0.9631, 0.4942, 0.7401], ["O", "2a", 0.3224, 0.1283, 0.1092], ["O", "2a", 0.3257, 0.2725, 0.7614], ["O", "2a", 0.8126, 0.2272, 0.7528], ["O", "2a", 0.8128, 0.1162, 0.1132], ["N", "2a", 0.8525, 0.0829, 0.6605], ["S", "2a", 0.3414, 0.1455, 0.6166], ["F", "2a", 0.7607, 0.3422, 0.4237]], "relaxed_in": "r²SCAN+rVV10", "starting_structure": "a measured one from the Crystallography Open Database"}, "values": {"filled_shells": {"C 2p": {"electrons_per_atom": 2.9, "centre_eV": -4.25, "lower_mark_eV": -9.1, "upper_mark_eV": -0.5}, "H 1s": {"electrons_per_atom": 0.7, "centre_eV": -5.23, "lower_mark_eV": -9.4, "upper_mark_eV": -2.5}, "O 2p": {"electrons_per_atom": 4.6, "centre_eV": -2.73, "lower_mark_eV": -7.2, "upper_mark_eV": -0.7}, "N 2p": {"electrons_per_atom": 2.0, "centre_eV": -7.33, "lower_mark_eV": -8.9, "upper_mark_eV": -5.6}, "S 3p": {"electrons_per_atom": 1.8, "centre_eV": -6.36, "lower_mark_eV": -10.1, "upper_mark_eV": -3.4}, "F 2p": {"electrons_per_atom": 5.3, "centre_eV": -5.05, "lower_mark_eV": -8.4, "upper_mark_eV": -2.2}}, "shares_within_0.3_eV_of_the_valence_band_top_percent": {"C 2p": 86, "F 2p": 8, "O 2p": 5, "the rest": 1}, "shares_within_0.3_eV_of_the_conduction_band_bottom_percent": {"O 2p": 40, "C 2p": 32, "N 2p": 23, "S 3p": 1, "H 1s": 1, "the rest": 3}, "shares_of_the_highest_filled_state_percent": {"C 2p": 89, "F 2p": 6, "O 2p": 3, "the rest": 1}, "shares_of_the_lowest_empty_state_percent": {"O 2p": 40, "C 2p": 32, "N 2p": 24, "S 3p": 1, "H 1s": 1, "the rest": 3}}, "ground_state": {"method": "r²SCAN+rVV10", "program": "our DFT code", "energy_above_hull_meV_per_atom": 367, "magnetic_order": "none"}, "notes_on_the_results": {"notes": ["What a shell has below the lowest energy that is counted, as in the 2s bands of N, O and F, is left out, so its count can be short. That limit may run through a band here, so the marks and centres of S 3p may depend on it."]}, "run_times": {"this_property": ["Our DFT code, r²SCAN+rVV10 single point with density of states (60 atoms, 45 k-points, 385-point k-mesh for the density of states): 2.9 min on 16 vCPUs (AMD EPYC)."]}}